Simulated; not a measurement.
{"formula": "AgBr", "space_group": "Fm-3m", "property": "relaxed structure and ground state", "method": {"name": "HSEsol", "program": "dft", "in_general": "The crystal is relaxed with density functional theory in a plane-wave PAW code, using HSEsol, a hybrid of PBEsol with a quarter of exact exchange at short range, with spin. DFT starts from a learned potential's guess (PET-MAD or PET-OMat) where that lies near the starting structure, and from the starting structure too where the guess goes far. A few collinear magnetic orders are tried wherever a moment survives, and the relaxation keeps the starting symmetry unless such an order lowers it. All this is at 0 K, for perfectly ordered crystals, without zero-point energy, spin–orbit coupling, a Hubbard U or long-range dispersion forces. Here r²SCAN relaxes each crystal first and searches its magnetic orders. HSEsol then relaxes it again on a coarser k-mesh, and its energy is corrected to the usual mesh by the change that r²SCAN shows between the two. In HSE06, where we tested it, that leaves an error of about 2 meV per atom in an insulator, and up to 20 in a metal. Where both functionals give a crystal no moments and a gap of over 0.15 eV, and r²SCAN shows that the coarser mesh displaces its structure, that is corrected in the same way.", "caveats": ["HSEsol keeps HSE06's screening length, which HSE06's authors chose partly by its agreement with 13 solids' measured band gaps, and this crystal may have been among them."]}, "values": {"volume_Å3_per_atom": 23.28, "density_g_per_cm3": 6.7, "formation_energy_eV_per_atom": -0.454, "band_gap_eV": 1.85, "least_direct_gap_eV": 3.75, "magnetic_order": "none"}, "structure": {"cell": {"a": 5.711}, "sites": [["Ag", "4a", 0, 0, 0], ["Br", "4b", 0.5, 0.5, 0.5]], "relaxed_in": "HSEsol", "starting_structure": "a measured one from the Crystallography Open Database", "before_relaxation": {"space_group": "Fm-3m", "cell": {"a": 5.772}, "sites": [["Ag", "4a", 0, 0, 0], ["Br", "4b", 0.5, 0.5, 0.5]]}}, "measured": ["Measured at an unlisted temperature: a = 5.772 Å (Hull and Keen, Physical Review B, 1999; COD 9011682). The relaxed volume is 3.1% smaller."], "notes_on_the_results": {"notes": ["Relaxed AgBr: space group Fm-3m, 2 atoms in the primitive cell, 23.28 Å³ per atom, 6.70 g/cm³", "Neighbours: Ag has 6 Br at 2.86 Å [AgBr₆ octahedron]. Br has 6 Ag at 2.86 Å.", "Formation energy: −0.454 eV per atom, from fcc Ag (space group Fm-3m) and solid Br₂ (space group Cmce).", "Magnetism: no moments. No lower state with moments came from a search in r²SCAN.", "r²SCAN had relaxed the crystal to 24.20 Å³ per atom.", "Band gap (HSEsol): 1.85 eV, indirect, from L to Γ. The least direct gap is 3.75 eV, at Γ. On this structure r²SCAN's gap is 1.29 eV, and its least direct gap is 3.35 eV."]}, "run_times": {"this_calculation": ["r²SCAN single point, 7 runs: from 1 s (2 atoms, 128 k-points, light settings) to 2 s (2 atoms, 9×9×9 k-mesh) on 4 vCPUs, summing to 10 s.", "r²SCAN relaxation (2 atoms, 6×6×6 k-mesh, 4 steps): 4 s on 4 vCPUs (Intel Xeon 6975P-C).", "HSEsol relaxation (2 atoms, 5×5×5 k-mesh, 4 steps): 1.8 min on 16 vCPUs (Intel Xeon).", "r²SCAN single point with band energies, 2 runs (2 atoms, 6×6×6 k-mesh): 1 s (bands at 51 k-points) and 1 s (bands at 5 k-points) on 4 vCPUs (Intel Xeon).", "HSEsol single point with band energies (2 atoms, 7×7×7 k-mesh, bands at 1 k-point): 5 s on 16 vCPUs (Intel Xeon).", "Together these used 31 vCPU-minutes."]}}